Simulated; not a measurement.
{"formula": "SrSbO2F", "space_group": "P2_1/m", "property": "band gap", "method": {"name": "HSE06, without phonons or spin–orbit coupling, but for the values that name the coupling", "program": "dft", "known_error": "In our tests on 31 oxides and halides of Zn, Cd, Ga, In, Ge, Sn or Sb, HSE06's gap was nearly always narrower than the measured one, by 0.55 eV on average."}, "notes": ["HSE06's band edges were sought on its k-mesh, at points where the ground state's bands lie at or near their edges, and where its own levels pointed to a narrower gap. So a place that symmetry doesn't fix is usually taken from those bands, and is only rough.", "The change that spin–orbit coupling makes to the gap is from HSE06 made self-consistent with it.", "Coordinates of k are in the reciprocal axes of the conventional cell."], "structure": {"cell": {"a": 6.42, "b": 4.056, "c": 7.772, "beta": 111.01}, "sites": [["Sr", "2e", 0.225, 0.25, 0.4557], ["Sb", "2e", 0.1766, 0.25, 0.9367], ["O", "2e", 0.0152, 0.25, 0.6752], ["O", "2e", 0.9462, 0.25, 0.0657], ["F", "2e", 0.5643, 0.25, 0.3882]], "relaxed_in": "r²SCAN", "starting_structure": "a calculated one from the Alexandria database"}, "values": {"band_gap_eV": 3.97, "gap_type": "indirect", "valence_top_at": "zone-boundary point k = (0, 0, 0.5)", "conduction_bottom_at": "near k = (0.5, 0.39, −0.46)", "least_direct_gap_eV": 4.15, "least_direct_gap_at": "zone-boundary point k = (0, 0, 0.5)", "band_gap_with_spin_orbit_eV": 3.95, "least_direct_gap_with_spin_orbit_eV": 4.14}, "ground_state": {"method": "r²SCAN", "program": "dft", "energy_above_hull_meV_per_atom": 59, "band_gap_eV": 3.33, "band_gap_with_spin_orbit_eV": 3.32, "magnetic_order": "none"}, "run_times": {"this_property": ["HSE06 single point with band energies, 2 runs (10 atoms): 12 s (24 k-points, bands at 1 k-point) and 19 s (45 k-points, bands at 4 k-points) on 16 vCPUs (AMD EPYC).", "HSE06+SOC single point with band energies (10 atoms, 24 k-points, bands at 1 k-point): 73 s on 16 vCPUs (AMD EPYC).", "Together these used 28 vCPU-minutes."]}}